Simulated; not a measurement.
{"formula": "Pd2Sn8Sb", "space_group": "P1", "property": "Mössbauer parameters", "of": {"nucleus": "119Sn"}, "method": {"name": "r²SCAN", "program": "dft", "known_error": "In our tests its isomer shifts missed 27 measured ones by 0.12 mm/s on average, and its splittings were typically a quarter off, and too large for tin(II)."}, "notes": ["The parameters are for atoms at rest. Velocities are for the γ ray of 23.87 keV. The splitting has the sign of eQVzz, for the excited level's tabulated quadrupole moment Q of −132 mb (Stone, IAEA, INDC(NDS)-0833, 2021). A site's number counts its element's sites in the structure's order.", "The isomer shift is against CaSnO₃ or SnO₂, from the density at the nucleus by a straight line that is fitted to the measured shifts of 27 sites. How well it ranks similar crystals hasn't been tested.", "Spin–orbit coupling is left out, which can move the gradients at and beside Sn and Sb. In our tests it moved some heavy elements' by next to nothing, and Bi's in Bi₂Se₃ by over half.", "Where the asymmetry is near 1, the signs and Vzz's axis say little.", "The remaining notes are on the crystal's structure and ground state.", "r²SCAN puts grey tin, the reference for Sn, about 0.1 eV per atom too far below white tin, the metal (against the real difference in Mehl et al., arXiv:2010.07168). So a metal's formation energy can be about 0.1 eV too high for each Sn atom, as our fit to measured intermetallics also finds, with a wide scatter. That changes its energy above the hull only where elemental Sn is a competing phase."], "caution": "The crystal's structure or ground state is in some doubt; see the notes after the results.", "values": {"sites": {"Sn1": {"isomer_shift_mm_per_s": 2.55, "quadrupole_splitting_mm_per_s": 1.01, "Vzz_1e21_V_per_m2": -11.6, "asymmetry": 0.53, "Vzz_axis": "at 23° to its shortest bond (to Pd)"}, "Sn2": {"isomer_shift_mm_per_s": 2.5, "quadrupole_splitting_mm_per_s": -1.02, "Vzz_1e21_V_per_m2": 12.0, "asymmetry": 0.35, "Vzz_axis": "at 64° to its shortest bond (to Pd)"}, "Sn3": {"isomer_shift_mm_per_s": 2.36, "quadrupole_splitting_mm_per_s": 0.98, "Vzz_1e21_V_per_m2": -11.0, "asymmetry": 0.7, "Vzz_axis": "at 19° to its shortest bond (to Pd)"}, "Sn4": {"isomer_shift_mm_per_s": 2.39, "quadrupole_splitting_mm_per_s": 0.63, "Vzz_1e21_V_per_m2": -6.76, "asymmetry": 0.86, "Vzz_axis": "at 19° to its shortest bond (to Pd)"}, "Sn5": {"isomer_shift_mm_per_s": 2.47, "quadrupole_splitting_mm_per_s": -0.52, "Vzz_1e21_V_per_m2": 6.23, "asymmetry": 0.23, "Vzz_axis": "at 77° to its shortest bond (to Pd)"}, "Sn6": {"isomer_shift_mm_per_s": 2.47, "quadrupole_splitting_mm_per_s": 1.01, "Vzz_1e21_V_per_m2": -10.8, "asymmetry": 0.88, "Vzz_axis": "towards a neighbouring Pd"}, "Sn7": {"isomer_shift_mm_per_s": 2.36, "quadrupole_splitting_mm_per_s": 0.46, "Vzz_1e21_V_per_m2": -5.4, "asymmetry": 0.41, "Vzz_axis": "at 19° to its shortest bond (to Pd)"}, "Sn8": {"isomer_shift_mm_per_s": 2.49, "quadrupole_splitting_mm_per_s": 0.88, "Vzz_1e21_V_per_m2": -9.43, "asymmetry": 0.89, "Vzz_axis": "at 23° to its shortest bond (to Pd)"}}, "mean_isomer_shift_mm_per_s": 2.45}, "structure": {"cell": {"a": 5.167, "b": 6.528, "c": 8.894, "alpha": 85.53, "beta": 81.65, "gamma": 75.48}, "sites": [["Pd", "1a", 0, 0, 0], ["Pd", "1a", 0.3881, 0.9664, 0.7258], ["Sn", "1a", 0.4063, 0.6435, 0.952], ["Sn", "1a", 0.4095, 0.7486, 0.4732], ["Sn", "1a", 0.4659, 0.1743, -0.0222], ["Sn", "1a", 0.5731, 0.2687, 0.5478], ["Sn", "1a", 0.7756, 0.7011, 0.1685], ["Sn", "1a", 0.9246, 0.7891, 0.7409], ["Sn", "1a", 0.9757, 0.0338, 0.3115], ["Sn", "1a", 0.9714, 0.3174, 0.7568], ["Sb", "1a", 0.2323, 0.3825, 0.2725]], "relaxed_in": "r²SCAN", "starting_structure": "a calculated one from the Alexandria database"}, "ground_state": {"method": "r²SCAN", "program": "dft", "energy_above_hull_meV_per_atom": 130, "magnetic_order": "none"}, "notes_on_the_results": {"notes": ["At Sn7, a coarser mesh of k-points changes the quadrupole splitting by 0.03 mm/s.", "By Löwdin's projections, Sn1's valence shell holds 1.58 s and 2.40 p electrons, of which the p orbital along the axis of Vzz holds 0.88 electrons, and the two across it 0.76 each on average; Sn2's valence shell holds 1.56 s and 2.42 p electrons, of which the p orbital along the axis of Vzz holds 0.73 electrons, and the two across it 0.85 each on average; Sn3's valence shell holds 1.55 s and 2.46 p electrons, of which the p orbital along the axis of Vzz holds 0.93 electrons, and the two across it 0.77 each on average. These counts move charge from anions to cations, so they compare only between sites with like neighbours, and to about 0.03 electron. In our tests an imbalance of under 0.2 electron followed the gradient poorly. In a few test crystals an s electron was worth about +3.6 mm/s of shift, and a p electron −0.4.", "The remaining notes are on the crystal's structure and ground state.", "The crystal's relaxation moved far from the starting structure."]}, "run_times": {"this_property": ["r²SCAN single point with electric field gradients, 2 runs (11 atoms): 54 s (726 k-points) and 65 s (350 k-points) on 16 vCPUs.", "r²SCAN single point (11 atoms, 350 k-points): 50 s on 16 vCPUs (AMD EPYC).", "Together these used 45 vCPU-minutes."]}}